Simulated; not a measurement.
{"formula": "LiLaP4O12", "space_group": "C2/c", "property": "orbital make-up of the electronic states", "method": {"name": "r²SCAN, with Löwdin's projections of the states", "program": "our DFT code", "known_error": "In our tests on 61 crystals, our DFT code and VASP agreed within 0.05 eV on a centre and 1 point on a share nine times in ten, but another choice of orbitals often changes a share by 10 to 60% of itself, and typically moves a centre by 0.1 eV, or by 0.3 for an early metal's d and 0.7 for a metal's p."}, "notes": ["Our DFT code projects the states on free atoms' orbitals, made orthogonal by Löwdin's method, and our own script averages over energy, so counts and shares are approximate.", "A shell's centre is the mean energy of the middle 80% of its filled states, over all its element's atoms, and its marks are the means around their 10% and 90% points. Its count includes its share of the bonds, so a formally empty shell has one too.", "What a shell has below the lowest energy that is counted, as in the 2s bands of N, O and F, is left out, so its count can be short.", "Energies are from the valence-band top, and states are counted down to −12 eV. A shell may have gaps between its marks, so its centre is a mean and needn't be a level. Weight in a distant band can pull a mark far out, and the centre too.", "The shares of the highest filled and the lowest empty state are means over any states that are degenerate with them. Those within 0.3 eV can differ, since a flatter band nearby can outweigh that state.", "The rest of the states lies in shells that aren't named, such as most elements' outer s, or in no orbital, as between the atoms. Most metals' empty p shells aren't projected on, so their neighbours' counts and shares take in part of that weight.", "The d shell of La is wide enough to take in part of the neighbours' states, so its weight in the filled states can be too high.", "The f shell of La is empty in the free atom, so its count is mixed in from other states, and its weight in the filled states depends much on the projection.", "r²SCAN puts the empty f levels of La too low, so their share of the lowest empty states can be too high.", "The remaining notes are on the crystal's structure and ground state.", "The gap in r²SCAN is typically 20 to 30% too narrow, by our tests."], "structure": {"cell": {"a": 16.601, "b": 7.11, "c": 9.929, "beta": 126.52}, "sites": [["Li", "4e", 0, 0.1987, 0.25], ["La", "4e", 0, 0.6968, 0.25], ["P", "8f", 0.1389, 0.0618, 0.1658], ["P", "8f", 0.15, 0.3353, 0.5965], ["O", "8f", 0.0657, 0.0089, 0.2012], ["O", "8f", 0.076, 0.3926, 0.4177], ["O", "8f", 0.115, 0.2237, 0.0529], ["O", "8f", 0.1312, 0.3834, 0.7211], ["O", "8f", 0.1622, 0.1121, 0.5927], ["O", "8f", 0.2431, 0.093, 0.346]], "relaxed_in": "r²SCAN", "starting_structure": "a measured one from the Crystallography Open Database"}, "values": {"filled_shells": {"La 5d": {"electrons_per_atom": 1.0, "centre_eV": -3.03, "lower_mark_eV": -5.3, "upper_mark_eV": -0.6}, "La 4f": {"electrons_per_atom": 0.2, "centre_eV": -1.78, "lower_mark_eV": -4.8, "upper_mark_eV": -0.2}, "P 3p": {"electrons_per_atom": 1.1, "centre_eV": -5.26, "lower_mark_eV": -9.5, "upper_mark_eV": -1.7}, "O 2p": {"electrons_per_atom": 5.0, "centre_eV": -2.4, "lower_mark_eV": -6.5, "upper_mark_eV": -0.3}}, "shares_within_0.3_eV_of_the_valence_band_top_percent": {"O 2p": 96, "P 3p": 1, "La 5d": 1, "the rest": 2}, "shares_within_0.3_eV_of_the_conduction_band_bottom_percent": {"La 4f": 97, "La 5d": 1, "O 2p": 1, "the rest": 1}, "shares_of_the_highest_filled_state_percent": {"O 2p": 97, "P 3p": 1, "the rest": 2}, "shares_of_the_lowest_empty_state_percent": {"La 4f": 99}}, "ground_state": {"method": "r²SCAN", "program": "our DFT code", "energy_above_hull_meV_per_atom": 0, "magnetic_order": "none"}, "run_times": {"this_property": ["Our DFT code, r²SCAN single point with density of states (36 atoms, 5×5×5 k-mesh, 10×10×10 k-mesh for the density of states): 2.2 min on 16 vCPUs (AMD EPYC)."]}}